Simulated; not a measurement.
{"formula": "KNp(SO4)2", "space_group": "P-1", "property": "magnetic ground state among collinear orders", "method": {"name": "r²SCAN+U (U = 1 eV on Np)", "program": "dft", "known_error": "Our tests don't give its error for the magnetic order of a compound of Np or Pu, and it can choose the wrong order, or give one to a crystal that really has none."}, "notes": ["The moments are spins alone, and a site's is that within a sphere whose radius is about 0.4 of its atom's shortest bond.", "The values with spin–orbit coupling rest on a further run, with no atom moved and the spins started along c. All the others leave it out.", "The moments on neptunium are the spins alone, without the orbital moment, which opposes the spin and is usually as large or larger. The real moments on neptunium, and their order, may be quite different, or they may vanish.", "With spin–orbit coupling a gap in r²SCAN+U is usually too narrow, so it needn't be nearer the real one than the gap without."], "caution": "Some of these results are doubtful; see the notes after them.", "structure": {"cell": {"a": 5.44, "b": 7.008, "c": 8.392, "alpha": 86.29, "beta": 88.02, "gamma": 88.44}, "sites": [["K", "2i", 0.2479, 0.3479, 0.1808], ["Np", "2i", 0.318, 0.1802, 0.697], ["S", "2i", 0.2239, 0.6928, 0.5471], ["S", "2i", 0.2408, 0.8274, 0.0706], ["O", "2i", 0.0153, 0.7158, 0.1039], ["O", "2i", 0.0273, 0.2263, 0.4789], ["O", "2i", 0.2152, 0.549, 0.6823], ["O", "2i", 0.2313, 0.9253, 0.9109], ["O", "2i", 0.269, 0.9611, 0.1988], ["O", "2i", 0.327, 0.6108, 0.401], ["O", "2i", 0.3912, 0.8513, 0.5794], ["O", "2i", 0.4614, 0.6961, 0.0776]], "relaxed_in": "r²SCAN+U (U = 1 eV on Np)", "starting_structure": "a measured one from the Crystallography Open Database"}, "values": {"magnetic_order": "ferromagnetic", "kind_of_order_is_decided_in_this_method": false, "net_moment_μB_per_formula_unit": 4.0, "magnetisation_T": 0.29, "site_moments_μB": {"Np": 3.56}, "with_spin_orbit": {"sizes_of_spin_moments_μB": {"Np": 3.44}, "net_spin_moment_μB_per_formula_unit": 3.89}, "without_it_on_the_same_k_points": {"sizes_of_spin_moments_μB": {"Np": 3.56}, "net_spin_moment_μB_per_formula_unit": 4.0}, "list_of_orders": [{"order": "spins opposed in none of the Np–Np pairs at 4.65 Å, none at 5.75 Å and all at 5.91 Å", "energy_meV_per_magnetic_atom": -0.2}, {"order": "spins opposed in all of the Np–Np pairs at 4.65 Å, none at 5.75 Å and none at 5.91 Å", "energy_meV_per_magnetic_atom": -0.2}, {"order": "spins opposed in none of the Np–Np pairs at 4.65 Å, all at 5.75 Å and none at 5.91 Å", "energy_meV_per_magnetic_atom": -0.2}, {"order": "spins opposed in all of the Np–Np pairs at 4.65 Å, all at 5.75 Å and none at 5.91 Å", "energy_meV_per_magnetic_atom": -0.1}, {"order": "parallel spins", "energy_meV_per_magnetic_atom": 0}]}, "ground_state": {"method": "r²SCAN+U", "program": "dft", "energy_above_hull_meV_per_atom": 0}, "notes_on_the_results": {"notes": ["By their coarse meshes of k-points, the list's energies can be several meV off.", "The lowest orders that were compared lie within 1 meV per magnetic atom of each other, so in this method the crystal would order only below about 10 K, if at all, unless other pairs of spins couple more strongly.", "The magnetic order is undecided, since the lowest states are too close to rank with confidence. One of them has opposed spins and no net moment, and the values are for another.", "This is the lowest state found from 16 collinear starts. The list's distances and energies, per Np, are from rougher runs with fewer k-points, on the structure relaxed from parallel spins. The differences below zero are too small for those runs to tell, and weren't followed up. The gap depends on the order: in r²SCAN+U and on the same k-points, another state, with opposed spins and no net moment, has a gap that is 0.06 eV wider. The list leaves out further states, from −0.1 up.", "The electrons with a U may settle in several states, and this is the lowest that a search found in this cell."]}}